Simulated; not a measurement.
{"formula": "Ca3Pd5Al6", "space_group": "Pmmn", "property": "plasma frequency and Fermi velocity", "method": {"name": "r²SCAN", "program": "The DFT code and BoltzTraP2 26.3.1", "known_error": "In our tests on 28 metals, its plasma frequencies missed the measured ones by 13% in the median and were mostly too high, most of all in the magnets Fe and FeSn, at 1.7 and 2.6 times the measured."}, "notes": ["BoltzTraP2 interpolated the bands from 1293 irreducible k-points. The sums over the Fermi surface are at 300 K, without spin–orbit coupling. The plasma frequency is Drude's, unscreened. All electrons are taken to have one mean free path λ, which isn't calculated. Correlations that make electrons heavier are left out."], "values": {"plasma_frequency_eV": 4.12, "rms_fermi_velocity_1e5_m_per_s": 5.18, "resistivity_times_mean_free_path_1e-16_ohm_m2": 16.2, "lowest_plasma_frequency_eV": 2.39, "highest_plasma_frequency_eV": 5.24, "resistivity_times_mean_free_path_along_best_axis_1e-16_ohm_m2": 10.2, "resistivity_times_mean_free_path_along_worst_axis_1e-16_ohm_m2": 45.0}, "structure": {"origin_choice": 2, "cell": {"a": 4.242, "b": 12.789, "c": 9.504}, "sites": [["Ca", "2a", 0.25, 0.25, 0.2307], ["Ca", "4e", 0.25, 0.5571, 0.2532], ["Pd", "2a", 0.25, 0.25, 0.6924], ["Pd", "4e", 0.25, 0.1361, 0.9564], ["Pd", "4e", 0.25, 0.5897, 0.6343], ["Al", "2b", 0.25, 0.75, 0.0735], ["Al", "2b", 0.25, 0.75, 0.4712], ["Al", "4e", 0.25, 0.096, 0.5121], ["Al", "4e", 0.25, 0.5643, 0.9207]], "relaxed_in": "r²SCAN", "starting_structure": "a calculated one from the Alexandria database"}, "ground_state": {"method": "r²SCAN", "program": "dft", "energy_above_hull_meV_per_atom": 45, "magnetic_order": "none"}, "notes_on_the_results": {"notes": ["The plasma frequency is 5.24 eV along a, 4.20 along b and 2.39 along c, with a root mean square of 4.12. On their own k-mesh, these sums have 0.45 states per eV and atom at the Fermi level.", "The resistivity times λ is 10.2 × 10⁻¹⁶ Ω m² along a, 15.4 along b and 45.0 along c, with a harmonic mean of 16.2."]}, "run_times": {"this_property": ["r²SCAN single point with band energies, 11 runs (28 atoms, 84 k-points): from 21 s (bands at 36 k-points) to 1.8 min (bands at 320 k-points) on 16 vCPUs, summing to 12 min.", "BoltzTraP2, band interpolation and Boltzmann transport, 5 runs (28 atoms): from 3 s (16 bands, 90 irreducible k-points) to 11 s (16 bands, 1,293 irreducible k-points) on 4 vCPUs (AMD EPYC), summing to 28 s.", "Together these used 3.3 vCPU-hours."]}}